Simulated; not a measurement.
{"formula": "Co2MnSe6", "space_group": "C2/m", "property": "relaxed structure and formation energy", "method": {"name": "r²SCAN+rVV10", "program": "dft", "known_error": "On layered crystals in our tests, it missed measured formation enthalpies by 0.08 eV per atom and volumes by 1.9% on average. Its competing phases and elements may have used any of our builds. Put on one zero, their energies agreed within 0.13 meV per atom in nine of ten, but about one magnetic run in fifty ended in another state."}, "notes": ["A learned potential took the relaxation's first steps, and DFT finished it. No distortion of lower symmetry was looked for, except any that an order of spins or orbitals brings, so the crystal may be unstable against one.", "The hull is built from a list of measured and predicted phases of these elements, in the same method. Most of those were relaxed by a learned potential and then loosely by DFT, which in a few left the potential's cell as it was.", "In our tests the cohesive energies of 22 transition metals missed by 0.4 eV per atom on average, and a compound carries its elements' errors in proportion.", "The states at the Fermi level are averaged over about 0.1 eV.", "A label such as Se1 counts that element's sites, in the structure's order.", "Our list of phases has no other structure of this formula, so none was compared.", "Without a U, r²SCAN+rVV10 can turn an insulating sulfide or selenide with moments into a metal, as r²SCAN did GaV₄S₈ in our tests, though most such metals had no gap in HSE06 either.", "r²SCAN+rVV10 can give a metal moments that are too large, or that the real one lacks, and can choose the wrong order."], "caution": "Some of these results are doubtful; see the notes after them.", "values": {"formation_energy_eV_per_atom": -0.412, "energy_above_hull_meV_per_atom": 58, "cohesive_energy_eV_per_atom": 3.71, "band_gap_eV": 0.0, "states_at_fermi_level_per_eV_per_atom": 0.38, "unenhanced_sommerfeld_coefficient_mJ_per_K2_per_mol_of_atoms": 0.89, "density_g_per_cm3": 6.16, "volume_Å3_per_atom": 19.36, "magnetic_order": "antiferromagnetic", "kind_of_order_is_decided_in_this_method": false, "net_moment_μB_per_formula_unit": 0.0, "dimensions_of_bonding": 2, "is_polar": false, "nearest_neighbours_Å": {"Co–Se": 2.35, "Mn–Se": 2.44}, "neighbours": {"Co": "6 Se (3 at 2.35, 1 at 2.36 and 2 at 2.38 Å) [CoSe₆ octahedron, angles 84 to 94°]", "Mn": "6 Se (4 at 2.44 and 2 at 2.46 Å) [MnSe₆ octahedron]", "Se1": "2 Co at 2.35 Å and 1 Mn at 2.46 Å", "Se2": "3 Co (1 at 2.35 and 2 at 2.38 Å)", "Se3": "1 Co at 2.36 Å and 2 Mn at 2.44 Å"}, "shortest_distances_of_other_pairs_Å": {"Co–Mn": 3.35, "Co–Co": 3.42, "Mn–Mn": 3.42}, "lowest_mixture_of_other_formulas": [{"formula": "CoSe2", "space_group": "Pnnm", "share_of_atoms": 0.667, "formation_energy_eV_per_atom": -0.363, "structure_is_from": "the Materials Project"}, {"formula": "MnSe2", "space_group": "P-3m1", "share_of_atoms": 0.333, "formation_energy_eV_per_atom": -0.685, "structure_is_by_analogy": true}], "energy_above_that_mixture_meV_per_atom": 58}, "structure": {"cell": {"a": 11.707, "b": 3.422, "c": 9.711, "beta": 116.36}, "sites": [["Co", "4i", 0.3402, 0, 0.6726], ["Mn", "2a", 0, 0, 0], ["Se", "4i", 0.0062, 0, 0.2562], ["Se", "4i", 0.3167, 0, 0.4191], ["Se", "4i", 0.3336, 0, 0.9124]], "relaxed_in": "r²SCAN+rVV10", "before_relaxation": {"source": "a calculated one from the Alexandria database", "space_group": "C2/m", "cell": {"a": 12.252, "b": 3.455, "c": 9.876, "beta": 118.13}, "sites": [["Co", "4i", 0.3421, 0, 0.6769], ["Mn", "2a", 0, 0, 0], ["Se", "4i", 0.0081, 0, 0.2532], ["Se", "4i", 0.3099, 0, 0.4195], ["Se", "4i", 0.3382, 0, 0.9151]]}}, "notes_on_the_results": {"notes": ["Through its 6 Se, Co shares edges with 4 Co and 2 Mn. Through its 6 Se, Mn shares edges with 4 Co and 2 Mn.", "The strongest bonds, judged by their lengths, form layers, and the shortest contact between those is Se–Se at 3.55 Å.", "The formation energy is relative to ferromagnetic fcc Co (lower in r²SCAN+rVV10 than its usual form), antiferromagnetic δ-Mn (lower in r²SCAN+rVV10 than its usual form) and trigonal Se.", "The MnSe₂ in the mixture lies 50 meV per atom below a measured form, which is in space group Pa-3 (COD 1010097).", "The relaxed crystal is itself among the listed phases, one from Alexandria.", "The magnetic order is undecided, since the lowest states are too close to rank with confidence.", "A non-collinear magnetic order, of which none was calculated, is likely to be lower.", "In its magnetic order, a distortion shifts atoms by up to 0.03 Å, which is averaged out in the structure that is given."]}, "run_times": {"relaxation_and_ground_state": ["The learned potential PET-OMat, first guess at the structure, which DFT may not use (9 atoms): 10 s on 4 vCPUs (AMD EPYC).", "r²SCAN+rVV10 single point (9 atoms, 54 k-points, spin-polarised): 18 s on 4 vCPUs (AMD EPYC).", "r²SCAN+rVV10 single point, 21 runs (spin-polarised, light settings): from 10 s (9 atoms, 288 k-points) to 76 s (36 atoms, 84 k-points) on 16 vCPUs (AMD EPYC), summing to 8.7 min.", "r²SCAN+rVV10 relaxation, 6 runs (spin-polarised): from 32 s (9 atoms, 225 k-points, 9 steps) to 4.3 min (36 atoms, 200 k-points, 5 steps) on 16 vCPUs, summing to 10 min.", "r²SCAN+rVV10 single point with band energies (36 atoms, 200 k-points, bands at 200 k-points, spin-polarised): 6.1 min on 16 vCPUs (AMD EPYC).", "Together these used 6.7 vCPU-hours."]}}